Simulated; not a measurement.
{"formula": "Ti4Zn3Ga", "space_group": "Pmmm", "property": "relaxed structure and formation energy", "method": {"name": "r²SCAN", "program": "dft", "known_error": "On alloys and other crystals with few anions or none in our tests, it missed measured formation enthalpies by 0.05 eV per atom and volumes by 1.5% on average. Its competing phases and elements may have used one too. Put on one zero, their energies agreed within 0.13 meV per atom in nine of ten, but about one magnetic run in fifty ended in another state."}, "notes": ["A learned potential took the relaxation's first steps, and DFT finished it. No distortion of lower symmetry was looked for, except any that an order of spins or orbitals brings, so the crystal may be unstable against one.", "The hull is built from a list of measured and predicted phases of these elements, in the same method. Most of those were relaxed by a learned potential and then loosely by DFT, which in a few left the potential's cell as it was.", "In our tests the cohesive energies of 22 transition metals missed by 0.4 eV per atom on average, and a compound carries its elements' errors in proportion.", "The states at the Fermi level are averaged over about 0.1 eV.", "A label such as Ti1 counts that element's sites, in the structure's order.", "The formation energy is relative to ω-Ti (lower in r²SCAN than its usual form), hcp Zn and α-Ga.", "Our list of phases has no other structure of this formula, so none was compared.", "r²SCAN can give a metal moments that are too large, or that the real one lacks, and can choose the wrong order."], "structure": {"cell": {"a": 3.901, "b": 3.979, "c": 7.958}, "sites": [["Ti", "1a", 0, 0, 0], ["Ti", "1c", 0, 0, 0.5], ["Ti", "2r", 0, 0.5, 0.2497], ["Zn", "1f", 0.5, 0.5, 0], ["Zn", "2s", 0.5, 0, 0.2473], ["Ga", "1h", 0.5, 0.5, 0.5]], "relaxed_in": "r²SCAN", "before_relaxation": {"source": "a calculated one from the Alexandria database", "space_group": "Pmmm", "cell": {"a": 3.875, "b": 4.007, "c": 8.013}, "sites": [["Ti", "1a", 0, 0, 0], ["Ti", "1c", 0, 0, 0.5], ["Ti", "2r", 0, 0.5, 0.2509], ["Zn", "1f", 0.5, 0.5, 0], ["Zn", "2s", 0.5, 0, 0.2467], ["Ga", "1h", 0.5, 0.5, 0.5]]}}, "values": {"formation_energy_eV_per_atom": -0.343, "energy_above_hull_meV_per_atom": 8, "cohesive_energy_eV_per_atom": 3.59, "band_gap_eV": 0.0, "states_at_fermi_level_per_eV_per_atom": 0.45, "unenhanced_sommerfeld_coefficient_mJ_per_K2_per_mol_of_atoms": 1.06, "density_g_per_cm3": 6.15, "volume_Å3_per_atom": 15.44, "magnetic_order": "antiferromagnetic", "kind_of_order_is_decided_in_this_method": true, "net_moment_μB_per_formula_unit": 0.0, "dimensions_of_bonding": 3, "is_polar": false, "nearest_neighbours_Å": {"Ti–Zn": 2.77, "Ti–Ga": 2.79}, "neighbours": {"Ti1": "8 Zn (4 at 2.77 and 4 at 2.79 Å) and 4 Ti at 2.81 Å [cuboctahedron]", "Ti2": "4 Ga at 2.79 Å, 4 Zn at 2.80 Å and 4 Ti at 2.82 Å [cuboctahedron]", "Ti3": "6 Zn (2 at 2.78 and 4 at 2.79 Å), 2 Ga at 2.79 Å and 4 Ti (2 at 2.81 and 2 at 2.82 Å) [cuboctahedron]", "Zn1": "8 Ti (4 at 2.78 and 4 at 2.79 Å) and 4 Zn at 2.80 Å [cuboctahedron]", "Zn2": "8 Ti (2 at 2.77, 4 at 2.79 and 2 at 2.80 Å), 2 Zn at 2.80 Å and 2 Ga at 2.83 Å [cuboctahedron]", "Ga": "8 Ti at 2.79 Å and 4 Zn at 2.83 Å [cuboctahedron]"}, "shortest_distances_of_other_pairs_Å": {"Ga–Ga": 3.9}, "lowest_mixture_of_other_formulas": [{"formula": "TiZn", "space_group": "P4/mmm", "share_of_atoms": 0.417, "formation_energy_eV_per_atom": -0.263, "structure_is_by_analogy": true}, {"formula": "Ti5Ga3", "space_group": "I4/mcm", "share_of_atoms": 0.333, "formation_energy_eV_per_atom": -0.507, "structure_is_from": "the Materials Project"}, {"formula": "TiZn2", "space_group": "P6_3/mmc", "share_of_atoms": 0.25, "formation_energy_eV_per_atom": -0.29, "structure_is_from": "the Materials Project"}], "energy_above_that_mixture_meV_per_atom": 8}, "notes_on_the_results": {"notes": ["The relaxed crystal is itself among the listed phases, one from Alexandria."]}, "run_times": {"relaxation_and_ground_state": ["The learned potential PET-MAD, first guess at the structure, which DFT may not use (8 atoms): 16 s on 4 vCPUs (AMD EPYC).", "r²SCAN single point, 9 runs (8 atoms): from 11 s (392 k-points, light settings) to 47 s (392 k-points, spin-polarised, light settings) on 4 vCPUs, summing to 3.2 min.", "r²SCAN single point, 16 runs (spin-polarised): from 9 s (16 atoms, 192 k-points, light settings) to 30 s (16 atoms, 405 k-points) on 16 vCPUs (AMD EPYC), summing to 4.8 min.", "r²SCAN relaxation (8 atoms, 294 k-points, spin-polarised, 5 steps): 18 s on 4 vCPUs (AMD EPYC 9R45).", "r²SCAN relaxation, 2 runs (spin-polarised, 4 steps): 4 s (8 atoms, 700 k-points) and 4 s (16 atoms, 400 k-points) on one H100 GPU.", "r²SCAN relaxation, 2 runs (spin-polarised): 29 s (16 atoms, 150 k-points, 5 steps) and 33 s (8 atoms, 800 k-points, 4 steps) on 16 vCPUs.", "r²SCAN single point (8 atoms, 392 k-points, spin-polarised, light settings): 1.9 min on 4 vCPUs (AMD EPYC).", "r²SCAN single point, 4 runs (16 atoms, 192 k-points, spin-polarised, light settings): 33 s to 3.0 min each on 16 vCPUs (AMD EPYC), summing to 6.2 min.", "r²SCAN single point with band energies (16 atoms, 400 k-points, bands at 170 k-points, spin-polarised): 46 s on 16 vCPUs (Intel Xeon).", "Together these used 3.8 vCPU-hours and 9 s of an H100."]}}